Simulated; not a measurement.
{"formula": "Rb5Cr2S6", "space_group": "C2/c", "property": "Bader charges", "method": {"name": "r²SCAN+rVV10, with Bader's analysis of the density", "program": "our DFT code", "known_error": "In our tests on over 100 crystals, our DFT code's and VASP's mean charges of an element differed by 0.01 e in the median, and by about 0.3 e at most, in perchlorates, where our DFT code's match a calculation with all the electrons."}, "notes": ["Sites are numbered by element in the order of the structure's list, and are given only where an element's atoms differ by 0.05 e or more.", "A Bader charge is not an oxidation state: in a salt it's usually smaller, and in an alloy it also counts how the atoms share the space.", "Our own script averages the atoms' charges, and gives any maximum of the density on a bond between two like atoms of a non-metal or metalloid to those atoms.", "The remaining notes are on the crystal's structure and ground state.", "r²SCAN+rVV10 can choose the wrong magnetic order, or give one to a crystal that really has none."], "caution": "The crystal's structure or ground state is in some doubt; see the notes after the results.", "values": {"mean_charges_e": {"Rb": 0.82, "Cr": 1.34, "S": -1.13}, "charges_of_unlike_sites_e": {"S1": -1.13, "S2": -1.17, "S3": -1.08}, "mean_basin_volumes_Å3": {"Rb": 29.6, "Cr": 11.4, "S": 37.9}}, "structure": {"cell": {"a": 12.637, "b": 7.878, "c": 17.184, "beta": 101.59}, "sites": [["Rb", "4e", 0, 0.1136, 0.25], ["Rb", "8f", 0.0573, 0.2409, 0.9978], ["Rb", "8f", 0.1608, 0.4234, 0.7201], ["Cr", "8f", 0.2284, 0.3576, 0.4283], ["S", "8f", 0.0671, 0.4422, 0.3724], ["S", "8f", 0.148, 0.0533, 0.6355], ["S", "8f", 0.2259, 0.0718, 0.4391]], "relaxed_in": "r²SCAN+rVV10", "starting_structure": "a calculated one from the Alexandria database"}, "ground_state": {"method": "r²SCAN+rVV10", "program": "our DFT code", "energy_above_hull_meV_per_atom": 68, "magnetic_order": "ferromagnetic"}, "notes_on_the_results": {"notes": ["The basins leave out 5% of the cell, where the density is under 0.001 electrons per bohr³.", "The remaining notes are on the crystal's structure and ground state.", "Calculated moments can open a gap as narrow as this crystal's in one that is really a metal, as r²SCAN's do in TaSe₂, though a real gap may also be wider."]}, "run_times": {"this_property": ["Our DFT code, r²SCAN+rVV10 single point with Bader charges (26 atoms, 72 k-points, spin-polarised): 67 s on 16 vCPUs (AMD EPYC)."]}}